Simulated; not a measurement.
{"formula": "C24H18Cl2N4O2", "space_group": "P-1", "property": "relaxed structure and formation energy", "method": {"name": "r²SCAN+rVV10", "program": "dft", "known_error": "On molecular and organic crystals with hydrogen in our tests, none with a Hubbard U, it put 14 formation energies 0.1 eV per atom below their measured enthalpies, and made volumes 5% too small, on average. Its competing phases and elements may have used any of our builds. Put on one zero, their energies agreed within 0.13 meV per atom in nine of ten, but about one magnetic run in fifty ended in another state."}, "notes": ["The hull is built from a list of measured and predicted phases of these elements, in the same method. Most of those were relaxed by a learned potential and then loosely by DFT, which in a few left the potential's cell as it was.", "The formation energy leaves out zero-point energy, which matters with so much hydrogen, and in our tests those of compounds rich in N–H bonds lay 0.06 to 0.19 eV per atom below their measured enthalpies.", "The cohesive energy is relative to free atoms, and not to free molecules.", "An organic compound can lie far above the hull and still keep, since its bonds change only over high barriers.", "The groups are judged by their atoms' distances, and leave out bonds to metals.", "A label such as C1 counts that element's sites, in the structure's order.", "The formation energy is relative to graphite, H₂ molecules, O₂ molecules, N₂ molecules and Cl₂ molecules.", "Our list of phases has no other structure of this formula, so none was compared."], "caution": "Some of these results are doubtful; see the notes after them.", "structure": {"cell": {"a": 7.479, "b": 7.865, "c": 8.974, "alpha": 80.62, "beta": 78.4, "gamma": 75.11}, "sites": [["C", "2i", 0.0224, 0.0524, 0.1375], ["C", "2i", 0.031, 0.7335, 0.6945], ["C", "2i", 0.0786, 0.8231, 0.9638], ["C", "2i", 0.1042, 0.8711, 0.1038], ["C", "2i", 0.1313, 0.6054, 0.7886], ["C", "2i", 0.1558, 0.6478, 0.9286], ["C", "2i", 0.253, 0.5249, 0.0389], ["C", "2i", 0.2661, 0.5889, 0.1755], ["C", "2i", 0.3343, 0.3464, 0.0187], ["C", "2i", 0.3564, 0.4718, 0.2882], ["C", "2i", 0.422, 0.2344, 0.1313], ["C", "2i", 0.4322, 0.2967, 0.2665], ["H", "2i", 0.0051, 0.7103, 0.5859], ["H", "2i", 0.131, 0.0131, 0.3419], ["H", "2i", 0.1887, 0.4739, 0.7532], ["H", "2i", 0.279, 0.0131, 0.5301], ["H", "2i", 0.3282, 0.2956, 0.9148], ["H", "2i", 0.364, 0.5235, 0.3911], ["H", "2i", 0.3939, 0.8889, 0.4079], ["H", "2i", 0.4843, 0.0959, 0.1172], ["H", "2i", 0.5012, 0.2065, 0.3534], ["O", "2i", 0.2663, 0.9307, 0.4631], ["N", "2i", 0.0444, 0.1015, 0.2669], ["N", "2i", 0.1941, 0.7605, 0.2038], ["Cl", "2i", 0.3109, 0.1722, 0.6819]], "relaxed_in": "r²SCAN+rVV10", "before_relaxation": {"source": "a measured one from the Crystallography Open Database", "space_group": "P-1", "cell": {"a": 7.588, "b": 8.025, "c": 8.998, "alpha": 81.32, "beta": 78.13, "gamma": 73.84}, "sites": [["C", "2i", 0.0221, 0.0543, 0.1369], ["C", "2i", 0.0289, 0.7326, 0.696], ["C", "2i", 0.078, 0.8235, 0.9631], ["C", "2i", 0.1038, 0.872, 0.1036], ["C", "2i", 0.1289, 0.6067, 0.789], ["C", "2i", 0.1545, 0.6488, 0.9284], ["C", "2i", 0.2514, 0.5286, 0.0384], ["C", "2i", 0.2649, 0.5917, 0.1731], ["C", "2i", 0.3327, 0.3502, 0.0183], ["C", "2i", 0.3545, 0.4775, 0.2856], ["C", "2i", 0.4201, 0.2413, 0.1297], ["C", "2i", 0.4302, 0.3037, 0.2641], ["H", "2i", 0.0116, 0.7035, 0.6024], ["H", "2i", 0.1199, 0.0197, 0.3435], ["H", "2i", 0.1807, 0.4918, 0.7598], ["H", "2i", 0.2676, 0.0166, 0.5339], ["H", "2i", 0.3269, 0.3056, 0.9279], ["H", "2i", 0.3627, 0.5201, 0.3762], ["H", "2i", 0.3907, 0.8973, 0.4094], ["H", "2i", 0.4745, 0.1218, 0.1151], ["H", "2i", 0.4893, 0.2262, 0.3405], ["O", "2i", 0.2677, 0.935, 0.4605], ["N", "2i", 0.0458, 0.1024, 0.2657], ["N", "2i", 0.1927, 0.7645, 0.2029], ["Cl", "2i", 0.3075, 0.1685, 0.6859]]}}, "values": {"formation_energy_eV_per_atom": -0.169, "energy_above_hull_meV_per_atom": 190, "cohesive_energy_eV_per_atom": 5.26, "band_gap_eV": 1.48, "gap_is_direct": true, "least_direct_gap_eV": 1.48, "density_g_per_cm3": 1.56, "volume_Å3_per_atom": 9.93, "magnetic_order": "none", "covalent_groups_of_non_metals_per_formula_unit": {"C24H14N4": 1, "H2O": 2}, "dimensions_of_bonding": 0, "is_polar": false, "nearest_neighbours_Å": {"H–O": 0.98, "H–N": 1.07, "C–H": 1.08, "C–N": 1.3, "C–C": 1.37, "H–Cl": 2.08}, "neighbours": {"C1, C4 and C8": "1 N at 1.30 to 1.36 Å and 2 C at 1.40 to 1.46 Å", "C2": "1 H at 1.08 Å, 1 N at 1.35 Å and 1 C at 1.37 Å (N–C–C 121°)", "C3, C6 and C7": "3 C at 1.40 to 1.44 Å", "C5, C9, C10, C11 and C12": "1 H at 1.08 to 1.09 Å and 2 C at 1.37 to 1.41 Å (C–C–C 119 to 121°)", "H1, H3, H5, H6, H8 and H9": "1 C at 1.08 to 1.09 Å", "H2": "1 N at 1.07 Å, facing 1 O at 1.58 Å (N–H···O 165°)", "H4 and H7": "1 O at 0.98 to 0.99 Å, facing 1 Cl at 2.08 to 2.15 Å (O–H···Cl 168 to 176°)", "O": "2 H at 0.98 and 0.99 Å (105° apart)", "N1": "1 H at 1.07 Å and 2 C at 1.33 and 1.35 Å (C–N–C 122°)", "N2": "2 C at 1.30 and 1.36 Å (119° apart)", "Cl": "1 H at 2.08 Å"}, "lowest_mixture_of_other_formulas": [{"formula": "C", "share_of_atoms": 0.48}, {"formula": "NH3·H2O", "space_group": "Pbca", "share_of_atoms": 0.28, "formation_energy_eV_per_atom": -0.675}, {"formula": "NH4Cl", "space_group": "P-43m", "share_of_atoms": 0.24, "formation_energy_eV_per_atom": -0.706, "structure_is_from": "the Materials Project"}], "energy_above_that_mixture_meV_per_atom": 190}, "measured": ["Measured at 110 K: a = 7.588 Å, b = 8.025 Å, c = 8.998 Å, α = 81.32°, β = 78.13° and γ = 73.84° (Inorganic Chemistry, 2005; COD 4309027). The relaxed volume is 3.2% smaller. In the measured cell, the relaxed fractional coordinates put every atom but H within 0.06 Å of its measured place, and every H within 0.20 Å. A measured place of H is often rough, above all where it was found with X-rays, which hardly see H and put it too near the atom that it is bonded to."], "notes_on_the_results": {"notes": ["DFT reaches this structure both by itself and after a learned potential has taken the relaxation's first steps. No distortion of lower symmetry was looked for, except any that an order of spins or orbitals brings, so the crystal may be unstable against one.", "The strongest bonds, judged by their lengths, form separate C₂₄H₁₄N₄ and H₂O groups and single Cl atoms, and the shortest contact between those is H–O at 1.58 Å. Between atoms other than H it is O–N at 2.63 Å.", "No moments survive from a start with parallel spins.", "The band gap is direct, at the zone-boundary point k = (0, 0.5, 0.5). Here k is in the reciprocal axes of the conventional cell.", "In our tests on crystals of molecules, so narrow a gap in r²SCAN+rVV10 was typically 25 to 40% narrower than HSE06's, which may itself be too narrow."]}, "run_times": {"relaxation_and_ground_state": ["The learned potential PET-MAD, first guess at the structure, which DFT may not use (50 atoms): 30 s on 4 vCPUs (AMD EPYC).", "r²SCAN+rVV10 single point, 2 runs (50 atoms, 3×3×3 k-mesh, spin-polarised): 24 s each on 16 vCPUs (Intel Xeon).", "r²SCAN+rVV10 relaxation, 4 runs (50 atoms): from 15 s (18 k-points, 7 steps) to 41 s (3×3×3 k-mesh, 13 steps) on 16 vCPUs (Intel Xeon), summing to 1.9 min.", "r²SCAN+rVV10 single point with band energies, 3 runs (50 atoms, 3×3×3 k-mesh): from 15 s (bands at 15 k-points) to 25 s (bands at 92 k-points) on 16 vCPUs (Intel Xeon), summing to 58 s.", "Together these used 61 vCPU-minutes."]}}